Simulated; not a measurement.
{"formula": "LaY2Al", "space_group": "Immm", "property": "plasma frequency and Fermi velocity", "method": {"name": "r²SCAN", "program": "The DFT code and BoltzTraP2 26.3.1", "known_error": "In our tests on 28 metals, its plasma frequencies missed the measured ones by 13% in the median and were mostly too high, most of all in the magnets Fe and FeSn, at 1.7 and 2.6 times the measured."}, "notes": ["BoltzTraP2 interpolated the bands from 614 irreducible k-points. The sums over the Fermi surface are at 300 K, without spin–orbit coupling, averaged over magnetic domains. The plasma frequency is Drude's, unscreened. All electrons are taken to have one mean free path λ, which isn't calculated. Correlations that make electrons heavier are left out.", "These are the figures of the magnetic order that is given, and can change much with that order."], "caution": "The crystal's structure or ground state is in some doubt; see the notes after the results.", "structure": {"cell": {"a": 3.811, "b": 5.562, "c": 11.448}, "sites": [["La", "2a", 0, 0, 0], ["Y", "4j", 0.5, 0, 0.2879], ["Al", "2c", 0.5, 0.5, 0]], "relaxed_in": "r²SCAN", "starting_structure": "a calculated one from the Alexandria database"}, "values": {"plasma_frequency_eV": 2.64, "rms_fermi_velocity_1e5_m_per_s": 2.81, "resistivity_times_mean_free_path_1e-16_ohm_m2": 21.4, "lowest_plasma_frequency_eV": 2.21, "highest_plasma_frequency_eV": 3.33, "resistivity_times_mean_free_path_along_best_axis_1e-16_ohm_m2": 14.6, "resistivity_times_mean_free_path_along_worst_axis_1e-16_ohm_m2": 28.2}, "ground_state": {"method": "r²SCAN", "program": "dft", "energy_above_hull_meV_per_atom": null, "magnetic_order": "antiferromagnetic"}, "notes_on_the_results": {"notes": ["The plasma frequency is 3.33 eV along a, 2.24 along b and 2.21 along c, with a root mean square of 2.64. On their own k-mesh, these sums have 1.02 states per eV and atom at the Fermi level.", "The resistivity times λ is 14.6 × 10⁻¹⁶ Ω m² along a, 27.6 along c and 28.2 along b, with a harmonic mean of 21.4.", "The remaining notes are on the crystal's structure and ground state.", "The spin density's absolute value adds up to 0.67 μB per formula unit, and the moments within atomic spheres, without their signs, to 0.18. Before it's relaxed, this state lies 1.5 meV per atom below the one without spin, and 1.4 on a finer k-mesh. DFT often gives a metal weak moments that the real one lacks, so this one's may not be real.", "In its magnetic order, a distortion strains the crystal by up to 0.2%, which is averaged out in the structure that is given.", "The energy above the hull has no value, since the competing phases weren't searched for spins that no one atom holds, which could lower them too. Another structure of this formula, one from Alexandria in space group P4/mmm, lies 17 meV per atom below the crystal's state without spin."]}, "run_times": {"this_property": ["r²SCAN single point with band energies (8 atoms, 972 k-points, bands at 86 k-points, spin-polarised): 5.2 min on 4 vCPUs (Intel Xeon).", "r²SCAN single point with band energies, 4 runs (8 atoms, 972 k-points, spin-polarised): from 82 s (bands at 262 k-points) to 3.0 min (bands at 320 k-points) on 16 vCPUs (Intel Xeon), summing to 8.2 min.", "BoltzTraP2, band interpolation and Boltzmann transport, 3 runs (8 atoms): from 4 s (12 bands, 86 irreducible k-points) to 9 s (14 bands, 614 irreducible k-points) on 4 vCPUs, summing to 17 s.", "Together these used 2.5 vCPU-hours."]}}